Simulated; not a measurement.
{"series": "Loss of OiPr from M(NtBu)(OiPr)3 as a radical, in the gas", "what_changes": "the central atom, M", "about": "These values are gathered from the members' own records, and the series may have further members that aren't given here. A pair of members is compared in the methods that have both. The methods disagree on it if two put it in opposite orders, each by more than any stated margin, and it's otherwise too close to tell if one is within that margin. Signs are counted likewise. A percentage is null where the mean size is within the margin. Agreement between methods doesn't show that they're right.", "quantities": [{"quantity": "the reaction's enthalpy at 298 K, in kJ/mol", "methods_and_checks": ["Single points, in Gaussian bases, on PBE0-D3(BJ) structures, with shared vibrational and spin–orbit terms. CCSD(T) is in a triple-zeta basis, with MP2's correction to quadruple zeta. A member may never have been made. The check that follows covers only the members that are marked as within it. On 30 measured transition metals' bond enthalpies (nearly all to F, Cl or methyl, and none of them to Zr or Hf), ωB97M-V is off by a mean of 18 kJ/mol (4.8%), and passes the marks that were set beforehand."], "members": [{"member": "V(NtBu)(OiPr)3", "ωB97M-V": 338.8, "PBE0-D3(BJ)": 340.7, "r²SCAN-D4": 370.5, "ωB97M(2)": 392.1}, {"member": "Nb(NtBu)(OiPr)3", "ωB97M-V": 451.0, "PBE0-D3(BJ)": 440.9, "r²SCAN-D4": 439.7, "ωB97M(2)": 457.6}, {"member": "Ta(NtBu)(OiPr)3", "ωB97M-V": 483.3, "PBE0-D3(BJ)": 470.0, "r²SCAN-D4": 467.3, "ωB97M(2)": 488.5}], "agreement": {"margin": 4.0, "all methods": {"on_each_member's_sign": {"agree": 3, "disagree": 0}, "on_each_pair's_order": {"agree": 3, "disagree": 0}}, "PBE0-D3(BJ) against ωB97M-V": {"on_each_member's_sign": {"agree": 3, "disagree": 0}, "on_each_pair's_order": {"agree": 3, "disagree": 0}, "mean_difference": -7.17, "mean_absolute_difference_as_percent_of_the_mean_size": 2.0, "mean_absolute_difference_in_changes_between_members_as_percent_of_their_mean_size": 10.5}, "r²SCAN-D4 against ωB97M-V": {"on_each_member's_sign": {"agree": 3, "disagree": 0}, "on_each_pair's_order": {"agree": 3, "disagree": 0}, "mean_difference": 1.47, "mean_absolute_difference_as_percent_of_the_mean_size": 4.6, "mean_absolute_difference_in_changes_between_members_as_percent_of_their_mean_size": 33.0}, "ωB97M(2) against ωB97M-V": {"on_each_member's_sign": {"agree": 3, "disagree": 0}, "on_each_pair's_order": {"agree": 3, "disagree": 0}, "mean_difference": 21.7, "mean_absolute_difference_as_percent_of_the_mean_size": 5.1, "mean_absolute_difference_in_changes_between_members_as_percent_of_their_mean_size": 33.3}}}, {"quantity": "the length of the bond that breaks, in Å", "methods_and_checks": ["Relaxed in PBE0-D3(BJ), in the DFT code. On 33 measured gas-phase bond lengths, PBE0-D3(BJ) is off by a mean of 0.009 Å (0.5%), and passes the marks that were set beforehand."], "members": [{"member": "V(NtBu)(OiPr)3", "PBE0-D3(BJ)": 1.766}, {"member": "Nb(NtBu)(OiPr)3", "PBE0-D3(BJ)": 1.897}, {"member": "Ta(NtBu)(OiPr)3", "PBE0-D3(BJ)": 1.894}]}]}